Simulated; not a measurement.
{"formula": "Sr3PtAu2", "space_group": "Cmmm", "property": "relaxed structure and formation energy", "method": {"name": "r²SCAN", "program": "our DFT code", "known_error": "On alloys and other crystals with few anions or none in our tests, it missed measured formation enthalpies by 0.05 eV per atom and volumes by 1.5% on average. Its competing phases and elements may have used any of our builds. Put on one zero, their energies agreed within 0.13 meV per atom in nine of ten, but about one magnetic run in fifty ended in another state."}, "notes": ["A learned potential took the relaxation's first steps, and DFT finished it. No distortion of lower symmetry was looked for, except any that an order of spins or orbitals brings, so the crystal may be unstable against one.", "The values with spin–orbit coupling rest on a further run, with no atom moved. All the others leave it out. In our tests on six compounds, our DFT code and VASP differed by 0.01 eV per atom on average in the coupling's effect on the formation energy.", "The hull is built from a list of measured and predicted phases of these elements, in the same method. Most of those were relaxed by a learned potential and then loosely by DFT, which in a few left the potential's cell as it was.", "In our tests the cohesive energies of 22 transition metals missed by 0.4 eV per atom on average, and a compound carries its elements' errors in proportion.", "The states at the Fermi level are averaged over about 0.1 eV.", "A label such as Sr1 counts that element's sites, in the structure's order.", "The formation energy is relative to fcc Sr (ferromagnetic in r²SCAN, unlike the real metal; the moments lower that metal by about 8 meV per Sr atom), fcc Pt and fcc Au.", "Our list of phases has no other structure of this formula, so none was compared."], "structure": {"cell": {"a": 5.307, "b": 15.916, "c": 7.528}, "sites": [["Sr", "4k", 0, 0, 0.2446], ["Sr", "8n", 0, 0.3301, 0.2402], ["Pt", "4i", 0, 0.1637, 0], ["Au", "2b", 0.5, 0, 0], ["Au", "2c", 0.5, 0, 0.5], ["Au", "4j", 0, 0.1662, 0.5]], "relaxed_in": "r²SCAN", "before_relaxation": {"source": "a calculated one from the Alexandria database", "space_group": "Cmmm", "cell": {"a": 5.353, "b": 16.007, "c": 7.621}, "sites": [["Sr", "4k", 0, 0, 0.2438], ["Sr", "8n", 0, 0.3301, 0.2394], ["Pt", "4i", 0, 0.1634, 0], ["Au", "2b", 0.5, 0, 0], ["Au", "2c", 0.5, 0, 0.5], ["Au", "4j", 0, 0.166, 0.5]]}}, "values": {"formation_energy_eV_per_atom": -0.792, "energy_above_hull_meV_per_atom": 66, "cohesive_energy_eV_per_atom": 3.78, "band_gap_eV": 0.0, "states_at_fermi_level_per_eV_per_atom": 0.55, "unenhanced_sommerfeld_coefficient_mJ_per_K2_per_mol_of_atoms": 1.29, "density_g_per_cm3": 8.9, "volume_Å3_per_atom": 26.5, "magnetic_order": "none", "formation_energy_with_spin_orbit_eV_per_atom": -0.759, "band_gap_with_spin_orbit_eV": 0.0, "states_at_fermi_level_with_spin_orbit_per_eV_per_atom": 0.52, "dimensions_of_bonding": 3, "is_polar": false, "nearest_neighbours_Å": {"Sr–Pt": 3.19, "Sr–Au": 3.23}, "neighbours": {"Sr1": "2 Pt at 3.19 Å, 6 Au (2 at 3.23, 2 at 3.27 and 2 at 3.28 Å) and 6 Sr (1 at 3.68, 4 at 3.79 and 1 at 3.85 Å)", "Sr2": "3 Pt at 3.21 Å, 5 Au at 3.25 to 3.34 Å and 5 Sr (1 at 3.62, 2 at 3.68 and 2 at 3.79 Å)", "Pt": "8 Sr (2 at 3.19 and 6 at 3.21 Å) [cube]", "Au1": "8 Sr (4 at 3.23 and 4 at 3.25 Å)", "Au2": "8 Sr (4 at 3.28 and 4 at 3.34 Å)", "Au3": "8 Sr (2 at 3.26, 2 at 3.27 and 4 at 3.30 Å)"}, "shortest_distances_of_other_pairs_Å": {"Pt–Au": 3.72, "Au–Au": 3.75, "Pt–Pt": 3.82}, "lowest_mixture_of_other_formulas": [{"formula": "Sr2PtAu", "space_group": "P2_1/m", "share_of_atoms": 0.667, "formation_energy_eV_per_atom": -0.875, "structure_is_from": "Alexandria"}, {"formula": "SrAu", "space_group": "P2_1/m", "share_of_atoms": 0.333, "formation_energy_eV_per_atom": -0.822, "structure_is_from": "the Materials Project"}], "energy_above_that_mixture_meV_per_atom": 66}, "notes_on_the_results": {"notes": ["No lower state came from starting with parallel or opposed spins. The first, coarse run had moments, which died in the relaxation."]}, "run_times": {"relaxation_and_ground_state": ["The learned potential PET-MAD, first guess at the structure, which DFT may not use (12 atoms): 22 s on 4 vCPUs (AMD EPYC).", "Our DFT code, r²SCAN single point, 9 runs (12 atoms): from 21 s (120 k-points, light settings) to 50 s (120 k-points, spin-polarised, light settings) on 4 vCPUs (Intel Xeon), summing to 4.6 min.", "Our DFT code, r²SCAN single point, 3 runs: from 9 s (12 atoms, 320 k-points) to 35 s (24 atoms, 60 k-points, spin-polarised, light settings) on 16 vCPUs, summing to 64 s.", "Our DFT code, r²SCAN relaxation (12 atoms, 144 k-points, spin-polarised, 4 steps): 34 s on 16 vCPUs (Intel Xeon).", "Our DFT code, r²SCAN single point with band energies (12 atoms, 144 k-points, bands at 134 k-points): 18 s on 16 vCPUs (AMD EPYC).", "Our DFT code, r²SCAN single point with density of states (12 atoms, 72 k-points, 576-point k-mesh for the density of states): 13 s on 16 vCPUs (AMD EPYC).", "Our DFT code, r²SCAN+SOC single point with density of states (12 atoms, 72 k-points, 576-point k-mesh for the density of states): 62 s on 16 vCPUs (Intel Xeon).", "Together these used 71 vCPU-minutes."]}}